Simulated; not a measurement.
{"formula": "Yb5O4(SeO3)2Cl3", "space_group": "C2/m", "property": "relaxed structure and formation energy", "method": {"name": "r²SCAN", "program": "our DFT code", "known_error": "On oxides and halides in our tests, it missed measured formation enthalpies by 0.07 eV per atom and volumes by 1% on average. Its competing phases and elements may have used any of our builds. Put on one zero, their energies agreed within 0.13 meV per atom in nine of ten, but about one magnetic run in fifty ended in another state."}, "notes": ["The values with spin–orbit coupling rest on a further run, with no atom moved and the spins started along c. All the others leave it out. In our tests on six compounds, our DFT code and VASP differed by 0.01 eV per atom on average in the coupling's effect on the formation energy.", "The hull is built from a list of measured and predicted phases of these elements, in the same method. Most of those were relaxed by a learned potential and then loosely by DFT, which in a few left the potential's cell as it was.", "A label such as Yb1 counts that element's sites, in the structure's order.", "The formation energy is relative to fcc Yb, trigonal Se, Cl₂ molecules and O₂ molecules.", "Our list of phases has no other structure of this formula, so none was compared.", "r²SCAN binds trivalent Yb too weakly, by about 0.6 eV for each Yb atom beyond its usual error, and divalent YbCl₂ by 0.4, in our tests against measurement. It also puts Yb's filled 4f levels too high, which narrows the gap of a compound of divalent Yb or closes it.", "Its gap is called direct or indirect in the zone of the magnetic cell, which is twice as large as the crystal's primitive cell and folds its bands.", "Beside the open 4f shell of trivalent Ce, Eu or Yb, the gap in r²SCAN usually opens at the 4f levels, and was 4 to 8 times too narrow in our tests on five oxides.", "With spin–orbit coupling a gap in r²SCAN is usually too narrow, so it needn't be nearer the real one than the gap without.", "r²SCAN can choose the wrong magnetic order, or give one to a crystal that really has none."], "caution": "Some of these results are doubtful; see the notes after them.", "values": {"formation_energy_eV_per_atom": -2.545, "energy_above_hull_meV_per_atom": 0, "cohesive_energy_eV_per_atom": 4.92, "band_gap_eV": 0.44, "gap_is_direct": false, "least_direct_gap_eV": 0.5, "density_g_per_cm3": 6.91, "volume_Å3_per_atom": 15.5, "magnetic_order": "antiferromagnetic", "kind_of_order_is_decided_in_this_method": false, "net_moment_μB_per_formula_unit": 0.0, "formation_energy_with_spin_orbit_eV_per_atom": -2.572, "band_gap_with_spin_orbit_eV": 0.33, "dimensions_of_bonding": 3, "is_polar": false, "nearest_neighbours_Å": {"Se–O": 1.65, "Yb–O": 2.15, "Yb–Cl": 2.77}, "neighbours": {"Yb1": "8 O (4 at 2.27 and 4 at 2.45 Å) [YbO₈ cube]", "Yb2": "6 O (2 at 2.21, 2 at 2.24 and 2 at 2.49 Å) and 1 Cl at 2.77 Å [2 more O at 3.27 Å]", "Yb3": "5 O (1 at 2.15, 2 at 2.21 and 2 at 2.34 Å) and 3 Cl (1 at 2.81 and 2 at 3.02 Å)", "Se": "3 O (1 at 1.65 and 2 at 1.75 Å) [SeO₃ trigonal pyramid]", "Cl1": "2 Yb at 2.81 Å (180° apart)", "Cl2": "3 Yb (1 at 2.77 and 2 at 3.02 Å)", "O1": "1 Se at 1.65 Å and 1 Yb at 2.15 Å", "O2": "1 Se at 1.75 Å and 3 Yb (1 at 2.34, 1 at 2.45 and 1 at 2.49 Å)", "O3": "4 Yb (2 at 2.21, 1 at 2.24 and 1 at 2.27 Å)"}, "shortest_distances_of_other_pairs_Å": {"Yb–Yb": 3.49}, "lowest_mixture_of_other_formulas": [{"formula": "Yb(SeO3)Cl", "space_group": "Pnma", "share_of_atoms": 0.6, "formation_energy_eV_per_atom": -2.018, "structure_is_from": "the Materials Project"}, {"formula": "Yb2O3", "space_group": "Ia-3", "share_of_atoms": 0.25, "formation_energy_eV_per_atom": -3.469, "structure_is_from": "the Materials Project"}, {"formula": "YbOCl", "space_group": "R-3m", "share_of_atoms": 0.15, "formation_energy_eV_per_atom": -3.067, "structure_is_from": "the Materials Project"}], "energy_above_that_mixture_meV_per_atom": -7}, "structure": {"cell": {"a": 11.876, "b": 5.374, "c": 9.718, "beta": 91.13}, "sites": [["Yb", "2a", 0, 0, 0], ["Yb", "4i", 0.2874, 0, 0.8961], ["Yb", "4i", 0.4042, 0, 0.2328], ["Se", "4i", 0.0945, 0, 0.3184], ["Cl", "2d", 0, 0.5, 0.5], ["Cl", "4i", 0.1633, 0, 0.6524], ["O", "4i", 0.2317, 0, 0.2943], ["O", "8j", 0.0601, 0.2402, 0.2031], ["O", "8j", 0.1436, 0.2546, 0.9408]], "relaxed_in": "r²SCAN", "before_relaxation": {"source": "a guess, made by putting other elements into another crystal's structure, and relaxing or resizing it with learned potentials", "space_group": "C2/m", "cell": {"a": 11.848, "b": 5.371, "c": 9.721, "beta": 91.35}, "sites": [["Yb", "2a", 0, 0, 0], ["Yb", "4i", 0.2871, 0, 0.8964], ["Yb", "4i", 0.4053, 0, 0.233], ["Se", "4i", 0.0957, 0, 0.3187], ["Cl", "2d", 0, 0.5, 0.5], ["Cl", "4i", 0.1613, 0, 0.6539], ["O", "4i", 0.2334, 0, 0.295], ["O", "8j", 0.0614, 0.2405, 0.203], ["O", "8j", 0.1431, 0.2538, 0.9412]]}}, "notes_on_the_results": {"notes": ["DFT reaches this structure both by itself and after a learned potential has taken the relaxation's first steps. No distortion of lower symmetry was looked for, except any that an order of spins or orbitals brings, so the crystal may be unstable against one.", "Through its 8 O, Yb1 shares edges with 10 Yb and 2 Se. Through its 1 Cl and 6 O, Yb2 shares edges with 9 Yb, and corners with 2 Se. Through its 3 Cl and 5 O, Yb3 shares edges with 6 Yb, and corners with 3 Yb and 3 Se. Through its 3 O, Se shares an edge with 1 Yb, and corners with 5 Yb.", "The relaxed crystal is itself among the listed phases, one built by analogy with a form of Tb₅Se₂Cl₃O₁₀.", "The magnetic order is undecided, since the lowest states are too close to rank with confidence.", "The gap depends on the order: in r²SCAN and on the same k-points, another state, with a net moment of 1.0 μB per formula unit, has a gap that is 0.09 eV narrower.", "The magnetic order is in doubt, since the runs that ranked the orders may have filled the orbitals differently.", "Spin–orbit coupling changes the gap by at most a third, and on average narrows the direct gaps by under a third of the least one, so the bands are taken not to be inverted by it. Its band edges weren't searched for again with spin–orbit coupling, so its gap with that may be too wide."]}, "run_times": {"relaxation_and_ground_state": ["The learned potential PET-MAD, first guess at the structure, which DFT may not use (20 atoms): 11 s on 4 vCPUs (AMD EPYC).", "Our DFT code, r²SCAN single point, 3 runs (20 atoms): from 27 s (72 k-points, light settings) to 57 s (30 k-points, spin-polarised) on 4 vCPUs (Intel Xeon), summing to 2.0 min.", "Our DFT code, r²SCAN single point, 39 runs (spin-polarised): from 13 s (20 atoms, 72 k-points, light settings) to 89 s (40 atoms, 36 k-points, light settings) on 16 vCPUs (Intel Xeon), summing to 23 min.", "Our DFT code, r²SCAN relaxation, 6 runs (spin-polarised): from 28 s (20 atoms, 30 k-points, 5 steps) to 97 s (20 atoms, 72 k-points, 8 steps) on 16 vCPUs (Intel Xeon), summing to 7.2 min.", "Our DFT code, r²SCAN single point with band energies, 3 runs (40 atoms, spin-polarised): from 34 s (24 k-points, bands at 11 k-points) to 2.7 min (80 k-points, bands at 85 k-points) on 16 vCPUs (Intel Xeon), summing to 4.8 min.", "Our DFT code, r²SCAN+SOC single point with band energies (40 atoms, 24 k-points, bands at 11 k-points): 3.1 min on 16 vCPUs (Intel Xeon).", "Together these used 10 vCPU-hours."]}}